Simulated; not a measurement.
{"formula": "La2CuPtO6", "space_group": "C2/m", "property": "band gap and magnetic moments under pressure", "method": {"name": "r²SCAN, from cells of slightly less and more volume with the shape and atoms relaxed, at 0 K", "program": "dft", "known_error": "In our tests of r²SCAN on nine mostly stiff crystals without moments, the gap's dE/d ln V was on average 1.0 eV from the measured one and its dE/dP 7 meV per GPa, though a soft crystal's error per GPa can be many times that, and those tests say nothing of a magnet's slopes."}, "notes": ["The slopes leave out spin–orbit coupling, which can change them.", "The remaining notes are on the crystal's structure and ground state.", "r²SCAN binds monovalent Cu in oxides too weakly against divalent Cu and the metal, by about 0.1 eV for each Cu atom in our test against measurement. So it makes Cu₂O unstable against CuO and Cu, though the real one is stable.", "r²SCAN can choose the wrong magnetic order, or give one to a crystal that really has none."], "caution": "Some of these results are doubtful; see the notes after them.", "values": {"gap_slope_with_pressure_meV_per_GPa": null, "gap_slope_with_log_volume_eV": null, "least_direct_gap_slope_with_log_volume_eV": null, "log_moment_slope_with_log_volume": 0.18, "hydrostatic_bulk_modulus_GPa": 142}, "structure": {"cell": {"a": 9.973, "b": 5.401, "c": 5.534, "beta": 122.23}, "sites": [["La", "4i", 0.2525, 0, 0.7655], ["Cu", "2a", 0, 0, 0], ["Pt", "2d", 0, 0.5, 0.5], ["O", "4i", 0.2644, 0, 0.3511], ["O", "8j", 0.0581, 0.2491, 0.813]], "relaxed_in": "r²SCAN", "starting_structure": "a calculated one from the Alexandria database"}, "ground_state": {"method": "r²SCAN", "program": "dft", "energy_above_hull_meV_per_atom": 15, "band_gap_eV": 0.93, "band_gap_with_spin_orbit_eV": 0.9, "magnetic_order": "antiferromagnetic"}, "notes_on_the_results": {"notes": ["With 2% less and more volume (steps of 0.02 in ln V), and the shape and atoms relaxed, in the same magnetic order, the pressure changes by +3.03 and −2.64 GPa, which is a bulk modulus of 142 GPa. Each 1% of volume changes a by 0.58%, b by 0.23% and c by 0.04%, and the angles too.", "The r²SCAN gap changes by −66 meV when squeezed and by +43 meV when stretched. Those make no single slope. The squeezed side alone gives a dE/d ln V of 3.31 eV and the stretched side 2.16, and neither counts as a result.", "The least direct gap changes by −70 meV when squeezed and by +58 meV when stretched. Those make no single slope. The squeezed side alone gives a dE/d ln V of 3.50 eV and the stretched side 2.92, and neither counts as a result.", "The integral of the spin density's size, which is 0.10 μB per atom, changes by −0.38% when squeezed and by +0.36% when stretched, so d ln m/d ln V is 0.18.", "The remaining notes are on the crystal's structure and ground state.", "The crystal lies 15 meV per atom above another structure of this formula, one built by analogy with a form of La₂CuSnO₆, in space group P2_1/m.", "Without a U, the gap in r²SCAN of a compound with moments on an open d shell can be several times too narrow."]}, "run_times": {"this_property": ["r²SCAN relaxation in a fixed cell, 7 runs (20 atoms, 192 k-points, spin-polarised): from 30 s (1 step) to 70 s (3 steps) on 16 vCPUs (Intel Xeon), summing to 5.7 min.", "r²SCAN single point with band energies, 3 runs (20 atoms, 192 k-points, bands at 64 k-points, spin-polarised): 19 to 45 s each on 16 vCPUs, summing to 93 s.", "Together these used 1.9 vCPU-hours."]}}